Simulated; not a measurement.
{"formula": "MgZn2O3", "space_group": "Imm2", "property": "point defect", "of": {"defect": "Al on Mg's site"}, "method": {"name": "HSE06 supercell at one k-point, with the atoms held where r²SCAN left them after a search in PBEsol, and corrected for its size", "program": "VASP 6.6.1, with our DFT code for the band gap and the permittivities, and pydefect 0.10.1 for the correction"}, "notes": ["Charges from +1 to −1 were calculated, in a supercell of 54 atoms whose images lie 9.6 Å apart. There, at one mean-value k-point, away from Γ, VASP relaxed ten defect structures with PBEsol, and then, with r²SCAN, the best at each charge that the defect held. A relaxation stops, often at its first step in the second functional, once it is predicted to gain under 4 meV more in the first or 8 meV in the second, and that gain is counted. One that runs out of steps may have up to 50 meV left. The size correction (after Kumagai and Oba) uses a static permittivity of 7.5 to 7.8 by axis.", "Only the nearest neighbours are listed, so longer bonds may be left out.", "The remaining notes are on the crystal's structure and ground state.", "The gap of an oxide of Zn, Cd, In or tetravalent Sn in r²SCAN is often half the real one."], "caution": "Some of these results are doubtful; see the notes after them.", "structure": {"cell": {"a": 3.231, "b": 9.662, "c": 4.536}, "sites": [["Mg", "2a", 0, 0, 0], ["Zn", "4d", 0, 0.3333, 0.9961], ["O", "2b", 0, 0.5, 0.7443], ["O", "4d", 0, 0.1656, 0.7481]], "relaxed_in": "r²SCAN", "starting_structure": "a calculated one from the Alexandria database"}, "values": {"host_band_gap_eV": 3.21, "stable_charges": [1, 0], "transition_levels": [{"charges": "+1/0", "above_valence_band_eV": 3.14, "below_conduction_band_eV": 0.06, "kind": "shallow donor"}]}, "ground_state": {"method": "r²SCAN", "program": "our DFT code", "energy_above_hull_meV_per_atom": 47, "magnetic_order": "none"}, "notes_on_the_results": {"notes": ["VASP then ran HSE06 on two of the defect's structures and on the perfect cell, with the atoms held. Those are the states that were stable in r²SCAN or might become so, and the hybrid hasn't tested any other charge. The valence-band top is the perfect cell's highest level, moved by r²SCAN's step from its k-point to the true top, and the gap of 3.2 eV is HSE06's by our DFT code.", "As the Fermi level rises through the gap, the defect's charge goes from +1 to 0. (+1/0) is shallow: no deeper state of its electron was found, and a hydrogen-like model with a calculated band mass of 0.27 free-electron masses binds it by roughly 0.064 eV. No negative state was found to be stable in the gap.", "Counting from the valence-band top, the study from r²SCAN's energies, in the same gap, has (+1/0) shallow, about 0.064 eV from the conduction-band bottom by a hydrogen-like model.", "At a charge of +1, it has 4 O at 1.80 Å, where Mg had 4 O at 1.96 Å.", "In HSE06 some of the charge is in a band at a charge of 0, so that state is left out.", "At a charge of −1 the extra electrons spread widely from each of the search's usual starting structures that settled in PBEsol, whose conduction band lies too low. So four distorted starting structures were relaxed again at a k-point where that band lies 1.01 eV higher. None gave a settled structure with those electrons localised in the gap. A DX centre isn't ruled out.", "These further numbers aren't settled. A state at a charge of 0 isn't counted, since some of the charge is in a band. If it is counted, then by HSE06's own states, at +1 and 0, (+1/0) lies 0.38 eV inside the conduction band. The energy of so spread an electron depends on the cell. At its one k-point, the perfect crystal's lowest empty level lies 0.97 eV above the conduction-band bottom, and the electron gains up to 0.21 eV by exchange with itself.", "A shallow level's depth isn't the hybrid's own, since the model takes its mass and permittivity from the study in r²SCAN. HSE06 often makes so wide a gap too narrow, by a few tenths of an eV or, in the widest, by over 2 eV, so levels may lie further from one edge or both than is given, and one just inside the true gap may be missed."], "on_the_method": {"known_error": "Twenty donors' levels were 0.13 eV from measured ones on average, but the eight deeper than 0.1 eV were 0.3 off and the worst 1.2."}}, "run_times": {"this_property": ["Our DFT code, r²SCAN single point (6 atoms, 128 k-points): 6 s on 4 vCPUs (AMD EPYC).", "Our DFT code, HSE06 single point with band energies (6 atoms, 135 k-points, bands at 1 k-point): 20 s on 16 vCPUs (AMD EPYC).", "Our DFT code, r²SCAN single point with band energies (6 atoms, 243 k-points, bands at 4 k-points): 9 s on 4 vCPUs (AMD EPYC).", "Our DFT code, r²SCAN DFPT Γ-point phonons, permittivity and Born charges with their ground state (6 atoms, 192 k-points, further k-points of its own for the field's response): 48 s on 4 vCPUs (Intel Xeon 6975P-C).", "pydefect, finite-size charge corrections, 10 runs: 2 to 3 s each on 4 vCPUs, summing to 24 s.", "Its runs, timed or not, include those on the perfect crystal, and the semilocal search for the defect's structures."]}}